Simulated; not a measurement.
{"material": "amorphous SiO₂/largely crystalline HfO₂ with an oxide layer of 75% Al and 25% Ge", "family": "dipole layers between amorphous silica and largely crystalline hafnia", "design": {"dopant": "Ge", "codopant": "Al", "share": 75}, "added_cations_1e14_per_cm2": {"Al": 5.44, "Ge": 1.81}, "method": "Learned potentials made this structure. NEP89 quenched the two films, and PET-MAD relaxed them, and then, with every mass set to 25 u, melted the middle of the stack at 5000 K, held it at 3200 K for 4.5 ps, cooled it to 1400 K in 9 ps and then to 100 K, and relaxed it. r²SCAN at 500 eV (PAW, Γ point, dipole correction) then relaxed it for up to 12 steps, towards 0.12 eV/Å. Atoms tagged 0 stayed where the potentials put them, and those tagged 2 moved as one body. The undoped stacks' and crystalline oxides' values were calculated beforehand in the DFT code, with the same PAW files. A threshold shift is the vacuum step of a blank, which is the same stack with a layer of HfO₂, less this stack's.", "check_against_measurements": "This method missed its check: for six elements, differences between mean shifts were 0.32 V off, where 0.25 was allowed and predicting no change gives 0.44. That supports a large change's direction, and not its size. The other quantities are unchecked. Measured with Al alone, in other stacks: +40 mV for each 10¹⁴/cm² (Suarez-Segovia et al., IEEE Electron Device Letters), and +0.12 V for 0.56 nm of its oxide (Zheng et al., IEEE Transactions on Electron Devices, 2022). No measured shift was compared for Ge.", "limits": "There is no silicon channel, gate metal or fixed charge, and the layer was put at the interface by hand. The potentials have no explicit long-range electrostatics. PET-MAD's energies favour large dipoles more than r²SCAN's do, so it probably exaggerates differences between layers. The slab's free faces can set its gap. The melt's height is fixed by an assumed volume for each oxide, which the added thickness mostly repeats.", "note": "This is one small glass. Its step scatters from glass to glass by 0.6 to 1.2 V, depending on the layer, so only the mean of many is a prediction. A state's shares are as the DFT code divides it among the atoms, and another division would give other shares.", "zero_of_the_shifts": "The blank only adds HfO₂ to HfO₂, which should shift nothing, yet its vacuum step lies 0.26 ± 0.05 V from that of the stack with no layer, for an unknown cause. So the zero of these shifts is unsure by about that much, and those from the blank were mostly more negative than the measured ones.", "threshold_shift_of_all_cells_V": {"mean": 0.224, "standard_error": 0.083, "cells": 125, "mean_from_the_stack_with_no_layer": 0.476}, "r2SCAN": {"vacuum_step_hafnia_less_silica_eV": -0.757, "slab_gap_eV": 4.065, "highest_filled_state_shares": {"O": 0.95, "Si": 0.0, "Hf": 0.01, "Ge": 0.0, "Al": 0.04}, "lowest_empty_state_shares": {"O": 0.53, "Si": 0.01, "Hf": 0.2, "Ge": 0.23, "Al": 0.03}, "threshold_shift_V": -0.519, "largest_force_left_eV_per_angstrom": 0.102, "dopants": {"Al": {"effective_coordination_number": 4.02, "oxygen_bond_angstrom": 1.79, "share_of_its_oxygens_on_Si": 0.39, "share_of_its_oxygens_on_Hf": 0.56}, "Ge": {"effective_coordination_number": 4.72, "oxygen_bond_angstrom": 1.832, "share_of_its_oxygens_on_Si": 0.11, "share_of_its_oxygens_on_Hf": 0.67}}, "Si_O_Si_bridges": 43, "oxygens_on_one_Si": 10, "O_O_bonds": 0}, "structure_from_the_learned_potentials": {"cell_angstrom": [10.5, 10.5, 29.0], "elements": "O O O O O O Si O Si Si Si O O O O O Si Si Si O O O O O O Si Si Si O O O Si O O O O Si O O O O Si O O O O Si Si O O Si Si O O Si O O O O O Si Si Si Si O O O Si O O O Si O O Hf O O Hf Hf Hf O O O Hf O O O O Hf O O O Hf O O Hf O O O O Hf O Hf O O Hf O O O O O O Hf Hf Hf O Hf Hf O O O Hf Hf O Hf O O O Hf O Hf O O O O O O O O Hf Hf O O Hf Ge O O O O O O O O O Ge Al O O Al Al Al O Al Al O", "tags": "010001100100101110101101100111011110100001101111011100001100000110101010222211121121122122122121222111221222211122111111122211121211212121222211111111111111111111111", "positions_angstrom": [[2.609, 7.785, 8.461], [7.894, 3.143, 14.37], [5.663, 5.964, 8.678], [4.306, 8.141, 6.513], [8.296, 1.01, 6.349], [1.196, 7.489, 10.772], [9.14, 0.734, 12.173], [8.242, 5.737, 7.673], [5.286, 4.387, 8.612], [9.404, 3.705, 11.699], [10.488, 8.053, 6.627], [6.395, 3.799, 7.602], [3.894, 2.651, 12.138], [2.153, 3.563, 5.893], [5.186, 3.782, 10.103], [1.384, 9.771, 9.459], [3.89, 2.878, 10.544], [8.825, 5.439, 6.186], [1.29, 8.173, 9.294], [3.838, 4.085, 7.95], [4.106, 1.483, 9.698], [8.203, 7.152, 17.025], [0.274, 1.742, 6.183], [8.823, 2.209, 11.589], [5.622, 8.922, 12.654], [6.728, 1.001, 6.68], [0.624, 3.317, 6.427], [5.821, 7.488, 13.32], [7.767, 6.857, 9.987], [9.988, 0.016, 11.007], [6.477, 1.127, 8.308], [5.355, 0.507, 9.316], [10.154, 3.812, 13.198], [6.095, 0.1, 10.67], [5.136, 3.001, 14.52], [6.797, 8.0, 7.697], [1.061, 3.375, 9.546], [1.538, 8.068, 6.109], [9.853, 0.628, 8.377], [2.889, 5.972, 6.438], [6.051, 10.086, 6.256], [0.488, 7.363, 12.237], [1.049, 1.799, 9.851], [4.785, 4.361, 5.533], [3.198, 1.062, 14.113], [2.548, 3.714, 10.116], [4.414, 1.947, 13.517], [0.286, 0.416, 9.67], [9.567, 6.902, 5.889], [8.118, 4.641, 11.464], [6.292, 10.322, 12.231], [8.089, 6.255, 11.458], [9.976, 4.324, 5.857], [4.895, 9.647, 8.577], [7.15, 6.618, 8.49], [6.222, 2.207, 5.696], [6.218, 7.578, 14.95], [4.445, 6.67, 13.458], [7.487, 4.775, 5.424], [0.604, 3.731, 7.981], [3.409, 4.463, 6.416], [5.507, 8.925, 7.259], [6.265, 3.812, 5.982], [6.569, 3.3, 15.271], [1.444, 6.389, 13.311], [0.049, 7.833, 8.278], [6.389, 4.855, 15.824], [2.859, 7.511, 6.877], [10.489, 4.075, 10.548], [9.984, 9.557, 6.278], [7.883, 10.274, 12.454], [9.77, 0.587, 6.77], [8.846, 3.596, 21.562], [1.853, 8.847, 21.569], [7.096, 10.26, 22.048], [3.596, 1.201, 23.576], [0.078, 9.892, 20.063], [10.147, 9.42, 14.778], [1.826, 3.549, 19.406], [5.348, 2.348, 23.15], [9.812, 0.978, 13.652], [0.029, 2.276, 18.932], [3.601, 8.892, 23.528], [3.383, 0.818, 18.299], [5.394, 6.904, 17.426], [1.849, 6.125, 21.76], [7.099, 6.451, 23.572], [7.086, 7.405, 19.486], [7.097, 5.01, 22.046], [1.848, 3.597, 21.565], [0.178, 4.687, 19.992], [5.351, 3.594, 21.563], [3.597, 10.26, 22.051], [8.876, 4.904, 17.956], [8.847, 8.845, 21.566], [7.018, 5.793, 18.194], [0.099, 6.451, 23.574], [5.346, 0.873, 21.762], [7.098, 1.202, 23.572], [6.492, 9.38, 17.474], [10.285, 6.492, 17.185], [10.182, 7.605, 19.017], [8.847, 2.348, 23.147], [3.599, 3.643, 23.522], [1.758, 7.177, 17.886], [1.85, 7.596, 23.152], [1.848, 0.875, 21.761], [0.097, 1.203, 23.574], [3.6, 6.449, 23.572], [3.592, 10.015, 19.826], [3.739, 7.632, 19.337], [1.54, 10.257, 18.176], [0.098, 10.262, 22.05], [3.598, 5.01, 22.046], [8.912, 9.033, 19.46], [7.086, 10.045, 19.873], [5.526, 3.073, 19.506], [3.449, 6.035, 18.093], [3.256, 5.002, 19.878], [9.23, 0.118, 17.843], [5.347, 1.265, 18.47], [5.349, 7.597, 23.148], [1.848, 2.348, 23.15], [0.097, 8.893, 23.525], [5.54, 8.627, 19.283], [2.68, 8.752, 14.482], [7.146, 4.663, 19.941], [8.848, 0.872, 21.759], [1.709, 8.624, 19.36], [5.346, 8.845, 21.563], [7.193, 0.827, 17.774], [5.257, 4.503, 18.211], [5.349, 6.122, 21.757], [10.27, 2.397, 16.163], [7.095, 8.894, 23.522], [1.017, 0.109, 15.721], [7.098, 3.644, 23.524], [3.509, 2.417, 19.616], [0.095, 3.644, 23.521], [0.098, 5.012, 22.047], [8.848, 7.597, 23.151], [8.849, 6.124, 21.76], [0.028, 7.825, 15.795], [9.025, 3.598, 19.459], [0.343, 1.069, 17.499], [3.503, 6.214, 15.824], [3.846, 10.392, 16.578], [0.173, 5.066, 15.73], [7.494, 2.254, 19.2], [6.843, 2.18, 16.427], [8.273, 9.52, 15.295], [5.635, 0.956, 13.125], [9.58, 6.607, 12.006], [1.908, 4.595, 17.67], [2.753, 10.304, 15.247], [5.268, 6.213, 15.731], [6.984, 6.714, 12.533], [1.957, 2.112, 17.386], [2.945, 7.053, 14.339], [1.316, 3.552, 16.296], [7.292, 8.411, 16.18], [2.004, 3.683, 14.699], [9.504, 2.537, 14.527], [0.866, 4.825, 14.108], [0.184, 8.728, 12.993]]}, "structure_after_r2SCAN": {"cell_angstrom": [10.5, 10.5, 29.0], "elements": "O O O O O O Si O Si Si Si O O O O O Si Si Si O O O O O O Si Si Si O O O Si O O O O Si O O O O Si O O O O Si Si O O Si Si O O Si O O O O O Si Si Si Si O O O Si O O O Si O O Hf O O Hf Hf Hf O O O Hf O O O O Hf O O O Hf O O Hf O O O O Hf O Hf O O Hf O O O O O O Hf Hf Hf O Hf Hf O O O Hf Hf O Hf O O O Hf O Hf O O O O O O O O Hf Hf O O Hf Ge O O O O O O O O O Ge Al O O Al Al Al O Al Al O", "tags": "010001100100101110101101100111011110100001101111011100001100000110101010222211121121122122122121222111221222211122111111122211121211212121222211111111111111111111111", "positions_angstrom": [[2.609, 7.785, 8.461], [7.659, 3.234, 14.093], [5.663, 5.964, 8.678], [4.306, 8.141, 6.513], [8.296, 1.01, 6.349], [1.138, 7.472, 10.716], [8.963, 0.745, 11.985], [8.242, 5.737, 7.673], [5.286, 4.387, 8.612], [9.225, 3.686, 11.511], [10.488, 8.053, 6.627], [6.395, 3.799, 7.602], [3.864, 2.494, 11.986], [2.153, 3.563, 5.893], [5.153, 3.775, 10.092], [1.398, 9.784, 9.451], [3.825, 2.874, 10.435], [8.825, 5.439, 6.186], [1.287, 8.189, 9.274], [3.838, 4.085, 7.95], [3.98, 1.579, 9.422], [7.968, 7.25, 16.856], [0.274, 1.742, 6.183], [8.64, 2.195, 11.337], [5.467, 8.9, 12.426], [6.728, 1.001, 6.68], [0.624, 3.317, 6.427], [5.661, 7.483, 13.126], [7.761, 6.948, 9.952], [9.939, 0.019, 10.942], [6.477, 1.127, 8.308], [5.253, 0.575, 9.24], [9.948, 3.777, 13.003], [5.799, 0.349, 10.708], [4.93, 3.03, 14.396], [6.797, 8.0, 7.697], [1.022, 3.385, 9.538], [1.538, 8.068, 6.109], [9.853, 0.628, 8.377], [2.889, 5.972, 6.438], [6.051, 10.086, 6.256], [0.362, 7.355, 12.135], [1.044, 1.813, 9.867], [4.785, 4.361, 5.533], [3.025, 1.042, 13.949], [2.49, 3.775, 10.113], [4.294, 1.89, 13.431], [0.296, 0.427, 9.656], [9.567, 6.902, 5.889], [7.957, 4.646, 11.263], [6.129, 10.342, 12.174], [8.0, 6.252, 11.387], [9.976, 4.324, 5.857], [4.895, 9.647, 8.577], [7.15, 6.618, 8.49], [6.222, 2.207, 5.696], [5.986, 7.596, 14.754], [4.306, 6.626, 13.227], [7.487, 4.775, 5.424], [0.604, 3.731, 7.981], [3.409, 4.463, 6.416], [5.507, 8.925, 7.259], [6.265, 3.812, 5.982], [6.39, 3.36, 15.075], [1.302, 6.363, 13.151], [0.049, 7.833, 8.278], [6.214, 4.924, 15.616], [2.859, 7.511, 6.877], [10.372, 4.082, 10.439], [9.984, 9.557, 6.278], [7.733, 10.236, 12.196], [9.77, 0.587, 6.77], [8.536, 3.55, 21.221], [1.543, 8.802, 21.228], [6.786, 10.215, 21.707], [3.286, 1.156, 23.235], [-0.268, 9.825, 19.72], [9.867, 9.431, 14.563], [1.537, 3.509, 19.097], [5.038, 2.302, 22.809], [9.548, 1.012, 13.48], [-0.274, 2.235, 18.642], [3.291, 8.847, 23.186], [3.11, 0.798, 18.003], [5.114, 6.936, 17.192], [1.539, 6.08, 21.419], [6.789, 6.406, 23.231], [6.789, 7.386, 19.229], [6.788, 4.965, 21.705], [1.538, 3.552, 21.224], [-0.125, 4.647, 19.652], [5.041, 3.548, 21.222], [3.287, 10.214, 21.71], [8.582, 4.891, 17.633], [8.538, 8.799, 21.225], [6.748, 5.794, 17.902], [-0.211, 6.406, 23.233], [5.036, 0.828, 21.421], [6.788, 1.157, 23.231], [6.207, 9.39, 17.192], [10.038, 6.454, 16.91], [9.95, 7.518, 18.77], [8.537, 2.303, 22.806], [3.289, 3.597, 23.18], [1.482, 7.184, 17.536], [1.54, 7.551, 22.811], [1.538, 0.829, 21.42], [-0.213, 1.157, 23.233], [3.29, 6.404, 23.231], [3.352, 9.983, 19.496], [3.415, 7.588, 19.064], [1.25, 10.254, 17.905], [-0.212, 10.216, 21.709], [3.288, 4.965, 21.705], [8.586, 8.908, 19.122], [6.795, 10.025, 19.53], [5.212, 3.071, 19.166], [3.161, 6.024, 17.807], [2.968, 4.952, 19.557], [8.963, 0.08, 17.484], [5.049, 1.338, 18.043], [5.039, 7.552, 22.807], [1.538, 2.302, 22.809], [-0.213, 8.848, 23.184], [5.219, 8.588, 18.966], [2.545, 8.711, 14.16], [6.843, 4.635, 19.597], [8.538, 0.826, 21.418], [1.384, 8.589, 19.046], [5.036, 8.8, 21.222], [6.932, 0.816, 17.529], [4.948, 4.509, 17.875], [5.039, 6.077, 21.416], [10.031, 2.373, 15.913], [6.785, 8.848, 23.181], [0.811, 0.065, 15.43], [6.788, 3.599, 23.183], [3.223, 2.376, 19.337], [-0.215, 3.599, 23.18], [-0.212, 4.967, 21.706], [8.539, 7.552, 22.81], [8.539, 6.078, 21.419], [-0.279, 7.807, 15.527], [8.722, 3.566, 19.137], [0.062, 1.043, 17.237], [3.284, 6.18, 15.56], [3.58, 10.241, 16.354], [-0.101, 5.029, 15.448], [7.19, 2.21, 18.974], [6.759, 2.268, 16.22], [7.976, 9.545, 14.992], [5.556, 0.87, 13.246], [9.493, 6.524, 11.95], [1.596, 4.6, 17.382], [2.534, 10.226, 14.989], [5.037, 6.232, 15.5], [6.89, 6.718, 12.44], [1.693, 2.106, 17.13], [2.787, 7.014, 14.079], [1.071, 3.519, 16.032], [7.053, 8.456, 15.939], [1.806, 3.67, 14.464], [9.242, 2.574, 14.321], [0.669, 4.8, 13.877], [-0.005, 8.733, 12.823]]}, "run_times": ["melt and quench of 2 cells with the learned potential PET-MAD, 64 runs (165 atoms): 2,256 to 6,742 s each on 4 vCPUs (AMD EPYC, Intel Xeon).", "r²SCAN relaxation, 128 runs (165 atoms): 96 to 715 s each on 16 vCPUs (AMD EPYC, Intel Xeon).", "HSE06 single point, 4 runs (165 atoms): 383 to 537 s each on 16 vCPUs (AMD EPYC)."]}